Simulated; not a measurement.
{"formula": "CaSc2TiO6", "space_group": "R3", "property": "point defect", "of": {"defect": "Nb on Ti's site"}, "method": {"name": "HSE06 supercell at one k-point, with the atoms held where r²SCAN left them after a search in PBEsol, and corrected for its size", "program": "VASP 6.6.1, with our DFT code for the band gap and the permittivities, and pydefect 0.10.1 for the correction"}, "notes": ["Charges from +1 to −1 were calculated, in a supercell of 60 atoms whose images lie 9.5 Å apart. There, at one mean-value k-point, away from Γ, VASP relaxed ten defect structures with PBEsol, and then, with r²SCAN, the best at each charge that the defect held. A relaxation stops, often at its first step in the second functional, once it is predicted to gain under 4 meV more in the first or 8 meV in the second, and that gain is counted. One that runs out of steps may have up to 50 meV left. The size correction (after Kumagai and Oba) uses a static permittivity of 21 to 22 by axis.", "Only the nearest neighbours are listed, so longer bonds may be left out.", "In such a compound of Ti, HSE06's gap may be too wide as well as too narrow, and the levels' depths err with it.", "The remaining notes are on the crystal's structure and ground state.", "In a wide-gap oxide of Ti, V, Nb, Ta, Mo or W, the gap in r²SCAN is typically 0 to 15% below the measured edge of absorption, by our tests."], "caution": "Some of these results are doubtful; see the notes after them.", "structure": {"cell": {"a": 5.356, "c": 14.302}, "sites": [["Ca", "3a", 0, 0, 0], ["Sc", "3a", 0, 0, 0.2195], ["Sc", "3a", 0, 0, 0.7236], ["Ti", "3a", 0, 0, 0.5177], ["O", "9b", 0.0182, 0.3345, 0.1246], ["O", "9b", 0.0786, 0.7088, 0.2828]], "relaxed_in": "r²SCAN", "starting_structure": "a calculated one from the Alexandria database"}, "values": {"host_band_gap_eV": 5.21, "stable_charges": [1, 0], "transition_levels": [{"charges": "+1/0", "above_valence_band_eV": 4.22, "below_conduction_band_eV": 0.98}]}, "ground_state": {"method": "r²SCAN", "program": "our DFT code", "energy_above_hull_meV_per_atom": 74, "magnetic_order": "none"}, "notes_on_the_results": {"notes": ["VASP then ran HSE06 on two of the defect's structures and on the perfect cell, with the atoms held. Those are the states that were stable in r²SCAN or might become so, with any other spin that lay lowest in PBEsol but that neither of the two could hold, and the hybrid hasn't tested any other charge. The valence-band top is the perfect cell's highest level, moved by r²SCAN's step from its k-point to the true top, and the gap of 5.2 eV is HSE06's by our DFT code.", "As the Fermi level rises through the gap, the defect's charge goes from +1 to 0. (+1/0) lies 4.22 eV above the valence-band top and 0.98 eV below the conduction-band bottom. No negative state was found to be stable in the gap.", "Counting from the valence-band top, the study from r²SCAN's energies, in the same gap, has (+1/0) at 4.25 eV.", "At a charge of +1, it has 6 O at 1.97 to 2.08 Å, where Ti had 6 O at 1.93 to 2.05 Å. At a charge of 0, with one unpaired electron and 84% of the atoms' spin on one Nb, it has 6 O at 1.98 to 2.14 Å, where Ti had 6 O at 1.93 to 2.05 Å.", "Where Nb has a partly filled d or f shell, its levels are less sure, since its structures and spins come from semilocal functionals, and a hybrid too can misplace such a shell. At a charge of −1 the extra electrons spread widely from each of the search's usual starting structures that settled in PBEsol, whose conduction band lies too low. A DX centre isn't ruled out."], "on_the_method": {"known_error": "Twenty donors' levels were 0.13 eV from measured ones on average, but the eight deeper than 0.1 eV were 0.3 off and the worst 1.2."}}, "run_times": {"this_property": ["Our DFT code, r²SCAN single point (10 atoms, 98 k-points): 8 s on 4 vCPUs (Intel Xeon).", "Our DFT code, HSE06 single point with band energies (10 atoms, 50 k-points, bands at 3 k-points): 33 s on 16 vCPUs (AMD EPYC).", "Our DFT code, r²SCAN single point with band energies (10 atoms, 196 k-points, bands at 4 k-points): 16 s on 4 vCPUs (AMD EPYC).", "Our DFT code, r²SCAN DFPT Γ-point phonons, permittivity and Born charges with their ground state (10 atoms, 98 k-points, further k-points of its own for the field's response): 20 s on 16 vCPUs (AMD EPYC).", "pydefect, finite-size charge corrections, 11 runs: 2 s each on 4 vCPUs (AMD EPYC), summing to 22 s.", "Its runs, timed or not, include those on the perfect crystal, and the semilocal search for the defect's structures."]}}